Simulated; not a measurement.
{"formula": "Rb2LiRuF6", "space_group": "Fm-3m", "property": "relaxed structure and formation energy", "method": {"name": "r²SCAN", "program": "dft", "known_error": "On oxides and halides in our tests, it missed measured formation enthalpies by 0.07 eV per atom and volumes by 1% on average. Its competing phases and elements may have used any of our builds. Put on one zero, their energies agreed within 0.13 meV per atom in nine of ten, but about one magnetic run in fifty ended in another state."}, "notes": ["A learned potential took the relaxation's first steps, and DFT finished it. No distortion of lower symmetry was looked for, except any that an order of spins or orbitals brings, so the crystal may be unstable against one.", "The hull is built from a list of measured and predicted phases of these elements, in the same method. Most of those were relaxed by a learned potential and then loosely by DFT, which in a few left the potential's cell as it was.", "In our tests the cohesive energies of 22 transition metals missed by 0.4 eV per atom on average, and a compound carries its elements' errors in proportion.", "The formation energy is relative to bcc Rb, bcc Li, hcp Ru and F₂ molecules.", "Our list of phases has no other structure of this formula, so none was compared.", "The relaxed crystal is itself among the listed phases, one from the Materials Project.", "Its gap is called direct or indirect in the zone of the magnetic cell, which is twice as large as the crystal's primitive cell and folds its bands.", "The calculation leaves out spin–orbit coupling, which is strong on Ru, and can change or remove the moments, and with them the order and any gap.", "r²SCAN can choose the wrong magnetic order, or give one to a crystal that really has none."], "caution": "Some of these results are doubtful; see the notes after them.", "structure": {"cell": {"a": 8.242}, "sites": [["Rb", "8c", 0.25, 0.25, 0.25], ["Li", "4a", 0, 0, 0], ["Ru", "4b", 0.5, 0.5, 0.5], ["F", "24e", 0.2556, 0, 0]], "relaxed_in": "r²SCAN", "before_relaxation": {"source": "a calculated one from the Materials Project", "space_group": "Fm-3m", "cell": {"a": 8.408}, "sites": [["Rb", "8c", 0.25, 0.25, 0.25], ["Li", "4a", 0, 0, 0], ["Ru", "4b", 0.5, 0.5, 0.5], ["F", "24e", 0.2572, 0, 0]]}}, "values": {"formation_energy_eV_per_atom": -2.666, "energy_above_hull_meV_per_atom": 13, "cohesive_energy_eV_per_atom": 4.13, "band_gap_eV": 0.81, "gap_is_direct": true, "least_direct_gap_eV": 0.81, "density_g_per_cm3": 4.66, "volume_Å3_per_atom": 13.99, "magnetic_order": "antiferromagnetic", "kind_of_order_is_decided_in_this_method": false, "net_moment_μB_per_formula_unit": 0.0, "dimensions_of_bonding": 3, "is_polar": false, "nearest_neighbours_Å": {"Ru–F": 2.01, "Li–F": 2.11, "Rb–F": 2.91}, "neighbours": {"Rb": "12 F at 2.91 Å [RbF₁₂ cuboctahedron]", "Li": "6 F at 2.11 Å [LiF₆ octahedron]", "Ru": "6 F at 2.01 Å [RuF₆ octahedron]", "F": "1 Ru at 2.01 Å, 1 Li at 2.11 Å and 4 Rb at 2.91 Å"}, "shortest_distances_of_other_pairs_Å": {"Rb–Li": 3.57, "Rb–Ru": 3.57}, "lowest_mixture_of_other_formulas": [{"formula": "Rb2RuF6", "space_group": "P-3m1", "share_of_atoms": 0.675, "formation_energy_eV_per_atom": -2.604, "structure_is_from": "OQMD"}, {"formula": "LiF", "space_group": "Fm-3m", "share_of_atoms": 0.2, "formation_energy_eV_per_atom": -3.171, "structure_is_from": "the Materials Project"}, {"formula": "RbF", "space_group": "Fm-3m", "share_of_atoms": 0.1, "formation_energy_eV_per_atom": -2.87, "structure_is_from": "the Materials Project"}, {"formula": "Ru", "share_of_atoms": 0.025}], "energy_above_that_mixture_meV_per_atom": 13}, "notes_on_the_results": {"notes": ["The lowest orders that were compared lie within 1 meV per magnetic atom of each other, so in this method the crystal would order only below about 10 K, if at all, unless other pairs of spins couple more strongly.", "Through its 6 F, Li shares corners with 6 Ru. Through its 6 F, Ru shares corners with 6 Li. That count leaves out Rb.", "The magnetic order is undecided, since the lowest states are too close to rank with confidence.", "A distortion to a lower symmetry strains the crystal by up to 0.7% and shifts atoms by up to 0.03 Å, which is averaged out in the structure that is given. Before that averaging, Ru has 6 F (4 at 1.99 and 2 at 2.06 Å).", "Without a U, the gap in r²SCAN of a compound with moments on an open d shell can be several times too narrow."]}, "run_times": {"relaxation_and_ground_state": ["The learned potential PET-MAD, first guess at the structure, which DFT may not use (10 atoms): 11 s on 4 vCPUs (AMD EPYC).", "r²SCAN single point, 7 runs (10 atoms, spin-polarised): from 7 s (5×5×5 k-mesh, light settings) to 23 s (9×9×9 k-mesh) on 4 vCPUs (Intel Xeon), summing to 82 s.", "r²SCAN relaxation (10 atoms, 7×7×7 k-mesh, spin-polarised, 4 steps): 18 s on 16 vCPUs (Intel Xeon).", "r²SCAN single point, 12 runs: from 6 s (10 atoms, 5×5×5 k-mesh, light settings) to 18 s (20 atoms, 54 k-points, spin-polarised, light settings) on 4 vCPUs (Intel Xeon), summing to 2.4 min.", "r²SCAN single point, 5 runs (spin-polarised): from 9 s (20 atoms, 150 k-points) to 56 s (40 atoms, 80 k-points) on 16 vCPUs (Intel Xeon), summing to 2.2 min.", "r²SCAN relaxation, 2 runs (spin-polarised, 5 steps): 12 s (20 atoms, 64 k-points) and 54 s (40 atoms, 36 k-points) on 16 vCPUs (Intel Xeon).", "r²SCAN relaxation (10 atoms, 5×5×5 k-mesh, spin-polarised, 8 steps): 29 s on 4 vCPUs (Intel Xeon).", "r²SCAN single point with band energies, 2 runs (20 atoms, 150 k-points, spin-polarised): 20 s (bands at 47 k-points) and 33 s (bands at 101 k-points) on 16 vCPUs (Intel Xeon).", "Together these used 89 vCPU-minutes."]}}